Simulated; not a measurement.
{"formula": "La3Rh2Al4", "space_group": "C2/m", "property": "relaxed structure and formation energy", "method": {"name": "r²SCAN", "program": "dft", "known_error": "On alloys and other crystals with few anions or none in our tests, it missed measured formation enthalpies by 0.05 eV per atom and volumes by 1.5% on average. Its competing phases and elements may have used any of our builds. Put on one zero, their energies agreed within 0.13 meV per atom in nine of ten, but about one magnetic run in fifty ended in another state."}, "notes": ["A learned potential took the relaxation's first steps, and DFT finished it. No distortion of lower symmetry was looked for, except any that an order of spins or orbitals brings, so the crystal may be unstable against one.", "The hull is built from a list of measured and predicted phases of these elements, in the same method. Most of those were relaxed by a learned potential and then loosely by DFT, which in a few left the potential's cell as it was.", "In our tests the cohesive energies of 22 transition metals missed by 0.4 eV per atom on average, and a compound carries its elements' errors in proportion.", "The states at the Fermi level are averaged over about 0.1 eV.", "A label such as La1 counts that element's sites, in the structure's order.", "The formation energy is relative to double hcp La, fcc Rh and fcc Al.", "Our list of phases has no other structure of this formula, so none was compared."], "values": {"formation_energy_eV_per_atom": -0.686, "energy_above_hull_meV_per_atom": 79, "cohesive_energy_eV_per_atom": 4.8, "band_gap_eV": 0.0, "states_at_fermi_level_per_eV_per_atom": 0.67, "unenhanced_sommerfeld_coefficient_mJ_per_K2_per_mol_of_atoms": 1.58, "density_g_per_cm3": 5.89, "volume_Å3_per_atom": 22.88, "magnetic_order": "none", "dimensions_of_bonding": 3, "is_polar": false, "nearest_neighbours_Å": {"Rh–Al": 2.47, "La–Rh": 3.04, "La–Al": 3.26}, "neighbours": {"La1": "8 Al (2 at 3.26, 4 at 3.28 and 2 at 3.49 Å) and 4 La at 3.73 Å", "La2": "4 Rh (1 at 3.04, 1 at 3.14 and 2 at 3.33 Å), 8 Al at 3.28 to 3.36 Å and 3 La (2 at 3.73 and 1 at 3.74 Å)", "Rh": "4 Al (1 at 2.47 and 3 at 2.49 Å), 4 La (1 at 3.04, 1 at 3.14 and 2 at 3.33 Å) and 2 Rh at 3.22 Å", "Al1": "3 Rh at 2.49 Å, 1 Al at 3.05 Å and 6 La (3 at 3.33, 2 at 3.36 and 1 at 3.49 Å)", "Al2": "1 Rh at 2.47 Å, 2 Al at 2.91 Å and 6 La (1 at 3.26, 3 at 3.28 and 2 at 3.30 Å)"}, "lowest_mixture_of_other_formulas": [{"formula": "La3Rh3Al4", "space_group": "Pnma", "share_of_atoms": 0.556, "formation_energy_eV_per_atom": -0.857, "structure_is_from": "OQMD"}, {"formula": "LaAl", "space_group": "Cmcm", "share_of_atoms": 0.222, "formation_energy_eV_per_atom": -0.466, "structure_is_from": "the Materials Project"}, {"formula": "LaRhAl2", "space_group": "Cmcm", "share_of_atoms": 0.222, "formation_energy_eV_per_atom": -0.837, "structure_is_by_analogy": true}], "energy_above_that_mixture_meV_per_atom": 79}, "structure": {"cell": {"a": 10.751, "b": 4.622, "c": 8.415, "beta": 99.95}, "sites": [["La", "2a", 0, 0, 0], ["La", "4i", 0.3948, 0, 0.2982], ["Rh", "4i", 0.3089, 0, 0.6242], ["Al", "4i", 0.1143, 0, 0.4148], ["Al", "4i", 0.2831, 0, 0.9103]], "relaxed_in": "r²SCAN", "before_relaxation": {"source": "a calculated one from the Alexandria database", "space_group": "C2/m", "cell": {"a": 10.704, "b": 4.637, "c": 8.442, "beta": 100.35}, "sites": [["La", "2a", 0, 0, 0], ["La", "4i", 0.3923, 0, 0.2976], ["Rh", "4i", 0.3098, 0, 0.6253], ["Al", "4i", 0.1108, 0, 0.414], ["Al", "4i", 0.2838, 0, 0.9123]]}}, "notes_on_the_results": {"notes": ["No lower state came from starting with parallel or opposed spins. The first, coarse run had moments, which died in the relaxation."]}, "run_times": {"relaxation_and_ground_state": ["The learned potential PET-MAD, first guess at the structure, which DFT may not use (9 atoms): 15 s on 4 vCPUs (AMD EPYC).", "r²SCAN single point, 3 runs (9 atoms): from 12 s (180 k-points, light settings) to 21 s (50 k-points, spin-polarised) on 4 vCPUs, summing to 46 s.", "r²SCAN single point, 8 runs: from 7 s (9 atoms, 180 k-points, spin-polarised, light settings) to 29 s (18 atoms, 96 k-points, spin-polarised, light settings) on 16 vCPUs (AMD EPYC), summing to 2.4 min.", "r²SCAN relaxation, 2 runs (9 atoms, 200 k-points, spin-polarised): 29 s (6 steps) and 33 s (7 steps) on 16 vCPUs (AMD EPYC).", "r²SCAN single point with band energies (9 atoms, 240 k-points, bands at 324 k-points): 17 s on 16 vCPUs (AMD EPYC).", "Together these used 64 vCPU-minutes."]}}